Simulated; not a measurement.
{"formula": "Y(OH)Se", "space_group": "P2_1/m", "property": "effective masses", "method": {"name": "r²SCAN without spin–orbit coupling or phonons, as the bare bands' conductivity masses, averaged over each edge's carriers at 300 K", "program": "The DFT code and BoltzTraP2 26.3.1", "known_error": "In our tests against HSE06 with spin–orbit coupling, r²SCAN's mean masses were 8% off for the electrons of 12 semiconductors and 13% off for the holes of nine, which were mostly too light."}, "notes": ["A carrier's mass is the harmonic mean over directions.", "The distance to the next band is the least at one k-point, among the states within 0.1 eV of the edge.", "Coordinates of k are in the reciprocal axes of the conventional cell.", "The remaining notes are on the crystal's structure and ground state.", "The gap in r²SCAN is typically 20 to 30% too narrow, by our tests."], "structure": {"cell": {"a": 5.707, "b": 4.007, "c": 6.441, "beta": 114.33}, "sites": [["Y", "2e", 0.147, 0.25, 0.2792], ["O", "2e", 0.8315, 0.25, 0.9049], ["H", "2e", 0.6568, 0.25, 0.895], ["Se", "2e", 0.6861, 0.25, 0.3532]], "relaxed_in": "r²SCAN", "starting_structure": "a calculated one, made by putting other elements into a structure from the Materials Project or the Crystallography Open Database and relaxing it with the learned potential PET-OMat"}, "values": {"electron_mass_mₑ": 1.1, "electron_masses_by_direction_mₑ": {"along b": 0.9, "normal to the ab plane": 1.2, "along a": 1.4}, "electron_density_of_states_mass_mₑ": 2.3, "effective_density_of_conduction_states_at_300_K_per_cm3": 8.8e+19, "conduction_bottom_at": "near k = (0, 0.35, 0)", "distance_to_the_next_conduction_band_eV": 0.42, "hole_mass_mₑ": 0.82, "hole_masses_by_direction_mₑ": {"along b": 0.38, "along a": 1.0, "normal to the ab plane": 26}, "hole_density_of_states_mass_mₑ": 1.9, "effective_density_of_valence_states_at_300_K_per_cm3": 6.7e+19, "valence_top_at": "zone-boundary point k = (0, 0, 0.5)", "distance_to_the_next_valence_band_eV": 0.37}, "ground_state": {"method": "r²SCAN", "program": "dft", "energy_above_hull_meV_per_atom": 0, "magnetic_order": "none"}, "run_times": {"this_property": ["r²SCAN single point with band energies, 2 runs (8 atoms, 72 k-points): 6 s (bands at 1 k-point) and 14 s (bands at 115 k-points) on 4 vCPUs.", "r²SCAN single point with band energies, 4 runs (8 atoms, 72 k-points): from 5 s (bands at 295 k-points) to 8 s (bands at 320 k-points) on 16 vCPUs (AMD EPYC), summing to 25 s.", "BoltzTraP2, band interpolation and Boltzmann transport (8 atoms, 4 bands, 628 irreducible k-points): 9 s on 4 vCPUs (Intel Xeon).", "Together these used 8.6 vCPU-minutes."]}}